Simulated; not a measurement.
{"film": "amorphous In–Zn oxide (In:Zn = 1:3)", "defect": "one added H", "method": "Plane-wave PAW DFT in VASP 6.6.1, with the potentials In_d, Ga_d_GW, Zn, O and H, at 450 eV, in a periodic amorphous cell of about 72 metal atoms, made self-consistent at the one k-point (¼, ¼, ¼). Each run begins with a rough one in PBEsol, which in a charged cell gives a BRMIX warning, as it starts from neutral atoms. Every run is a single point at a structure that r²SCAN relaxed in our DFT code, in a cell that a learned potential had quenched. A defect's structure is a minimum from a search about one site. It needn't be the lowest there, nor its charge the stable one. The cell has one defect for about 100 O, and a uniform background cancels any charge. Its O are matched to the perfect film's by the least movement, which also names any vacant site, and a distance from the defect is from the nearest of that site and its H. r²SCAN and LAK are meta-GGAs, and HSE06 is a screened hybrid. A shift is a core electron's binding energy, as XPS sees it, less its element's mean in the perfect cell. An initial-state shift has no hole, and is that of the depth of r²SCAN's 1s level, for the metals too. A shift with the hole comes from the cost in total energy of taking an electron from one atom's O 1s, In 3d, Ga 2p or Zn 2p shell and out of the cell, while the valence electrons relax, without spin, and the atoms and the other core electrons are held. That cost less the 1s level's depth is set against its mean over eight O, or two atoms of that metal, drawn at random from the perfect cell, and the difference is added to the initial-state shift. A defect's cell is aligned with the perfect one on the levels of the half of the atoms that lie furthest from the defect. The atoms described are any hydroxyl's O, the nearest metal to any H on metal and, where electrons are trapped, the nearby metal or pair of metals whose spheres gain most s electrons in r²SCAN. Beside an H, those must also match the metals that hold the electrons in our DFT code. If that leaves no O or no metal, the most changed one is added, which is that within 4 Å whose 1s level the defect moves most, up or down. In, Ga and Zn count as bonded to O within 2.65, 2.35 and 2.5 Å, and to H within 2.45, 2.2 and 2.25, and H to O within 1.3.", "film's_making": "The film is modelled by 7 cubic, periodic and stoichiometric cells of 153 atoms, with no surface and no hydrogen of their own. A learned potential cooled each from a melt, at 30 K/ps from 1,900 to 700 K, at no pressure. Most compositions were cooled more slowly, but those like this one then tend to crystallise. 3 more of this film's cells were dropped for beginning to crystallise. r²SCAN relaxed the cells to zero pressure, though a cube keeps a shear stress of about 1 GPa, and aged them: it put a vacancy (neutral, and +2) or a proton at each O, or a hydride beside each metal atom, relaxed, undid that and relaxed again, and kept any form that was over 0.04 eV lower with no O–O or metal–metal bond. A wider search can still find lower ones. A sputtered or ALD film isn't made so, and its structure may differ.", "known_errors": "An initial-state shift can have the wrong sign beside a defect: in our first 450 or so defects, r²SCAN's hole added 0.4 to 1.0 eV at a hydroxyl, and took 0.3 to 1.0 eV from a metal with trapped electrons, 0.2 ± 0.1 from a hydride's metal and 0.1 ± 0.2 from an O beside a vacancy. Beside a charged defect that was alone, with no free carriers, the shifts would be roughly 0.2 eV higher for each positive charge and lower for each negative one, which can be 100% of them, and that isn't added. The few drawn atoms leave the zero of the shifts with a hole unsure by about 0.04 eV, or 8% of a shift of 0.5 eV. In five defects' cells, a cutoff of 600 eV or four k-points moved r²SCAN's shifts by at most 0.01 eV, or 2% of their mean size. Between gases, such shifts were within about 5% of those of PySCF with all electrons, though each metal had only two or three gases. No larger cell was tried, and no second code has repeated a film.", "lab_check": "Against hydroxyls' measured O 1s shifts in eight crystalline hydroxides and oxyhydroxides, r²SCAN's were 14% (0.16 eV) off on average, mostly too small, which passes our bar of 25%. LAK's and HSE06's were 12% off. In amorphous InGaZnO₄, ZnGa₂O₄ and ZnAl₂O₄, seven separations of O 1s from a metal's line, less the same in that metal's own oxide, were 92% (0.23 eV) off in r²SCAN, which misses that bar, though the sources themselves scatter by 0.1 to 0.3 eV. The shifts of metal–metal bonds in GaSe and InSe had the right sign and were 33% too small, but are too few for a test. No shift at a vacancy or a hydride was checked.", "series": "XPS shifts: added H atoms in amorphous In–Zn oxide (In:Zn = 1:3)", "cell": {"name": "cell 5, site 112", "atoms_with_no_defect": "In18 Zn54 O81", "side_Å": 12.4, "film's_density_g/cm³": 6.03}, "charge": "+1", "hydrogen_is": "a hydroxyl", "atoms_within_4_Å_of_the_defect_or_described_below,_by_their_numbers_in_this_cell,_xyz_in_Å": "H 153: 0.00 0.00 0.00; O 139: -0.71 -0.54 0.42; O 108: 0.64 1.70 -0.59; Zn 49: 0.73 -0.23 -2.30; Zn 28: -2.34 0.69 0.01; Zn 29: 0.54 2.18 1.26; In 13: 0.19 -1.17 2.32; O 88: 1.19 0.74 2.35; O 124: 2.41 -0.69 -1.41; In 4: -1.61 -2.35 -0.76; O 112: -0.20 -1.99 -2.35; Zn 33: -0.72 2.49 -1.72; O 83: -0.73 0.94 -2.95; O 100: -2.89 -0.75 -1.21; Zn 66: 2.60 -2.08 -0.18; O 137: 1.79 -2.41 1.51; Zn 26: 2.33 2.66 -0.72; O 92: -2.56 2.40 -1.02; Zn 32: 3.06 0.73 1.94; O 150: -1.17 -0.03 3.63; O 110: -0.99 3.32 1.67; O 142: -3.54 0.54 1.47; O 117: -0.15 -3.92 -0.29", "about_this_form": ["The perfect film here is a lower form of the cell, to which the search for this defect led, though the drawn atoms are the first form's."], "atoms": [{"line": "O 1s of atom 139", "is": "a hydroxyl's O", "neighbours_(and_how_many_O_each_metal_has)": "Zn at 2.09 Å (4 O), In at 2.19 Å (6 O), In at 2.34 Å (6 O); H at 0.986 Å", "from_the_defect_Å": 0.99, "in_the_perfect_film": "Zn at 1.99 Å (4 O), In at 2.11 Å (6 O), Zn at 2.16 Å (5 O), In at 2.20 Å (6 O)", "moved_from_there_Å": 0.21, "initial-state_shift_in_r²SCAN_eV": 1.2, "of_which_the_change_from_the_perfect_film_eV": 1.16, "shift_with_the_hole_eV": {"r²SCAN": 1.83, "LAK": 2.02, "HSE06": 1.9}}, {"line": "Zn 2p of atom 49", "is": "the most changed metal within 4 Å", "neighbours": "O at 1.95, 1.98, 1.99 and 2.07 Å; nearest metal Zn at 2.81 Å", "from_the_defect_Å": 2.43, "in_the_perfect_film": "O at 1.96, 2.08, 2.12, 2.15 and 2.16 Å; nearest metal Zn at 2.99 Å", "moved_from_there_Å": 0.83, "initial-state_shift_in_r²SCAN_eV": -0.04, "of_which_the_change_from_the_perfect_film_eV": 0.41, "shift_with_the_hole_eV": {"r²SCAN": 0.03, "LAK": 0.03, "HSE06": 0.04}}], "other_atoms_within_4_Å": {"columns": "the atom (and its neighbours), its distance from the defect in Å, its initial-state shift in r²SCAN, and the change in that from the perfect film, in eV", "rows": ["O 108 (Zn3, was Zn4) 1.91 -0.11 0.09", "Zn 28 (4 O) 2.44 0.43 0.17", "Zn 29 (4 O) 2.57 0.12 0.02", "In 13 (6 O) 2.60 -0.11 0.06", "O 88 (InZn3) 2.73 0.38 0.04", "O 124 (Zn4) 2.88 -0.03 0.14", "In 4 (6 O) 2.95 0.51 0.35", "O 112 (InZn3) 3.09 0.04 0.31", "Zn 33 (4 O) 3.11 -0.08 0.02", "O 83 (In2Zn2) 3.18 0.16 0.20", "O 100 (In2Zn2) 3.22 0.14 0.23", "Zn 66 (3 O) 3.34 0.34 0.07", "O 137 (InZn3) 3.36 0.09 0.05", "Zn 26 (4 O) 3.61 0.01 0.10", "O 92 (Zn4) 3.66 0.65 0.08", "Zn 32 (4 O) 3.69 -0.20 0.00", "O 150 (In2Zn2) 3.81 0.03 0.02", "O 110 (InZn3) 3.84 0.41 -0.03", "O 142 (Zn4) 3.87 0.13 0.00", "O 117 (In2Zn2) 3.93 0.39 0.14"]}, "initial-state_shifts_in_r²SCAN_of_the_cell's_80_O_other_than_a_hydroxyl's": {"mean_change_from_the_perfect_film_of_the_12_within_4_Å_eV": 0.11, "greatest_eV": {"here": 0.93, "at_the_same_sites_in_the_perfect_film": 0.92}, "number_over_+0.8_eV": {"here": 1, "at_the_same_sites_in_the_perfect_film": 1}}, "rough_addition_to_the_shifts_beside_the_defect_if_it_were_alone,_with_no_background_or_free_carriers,_as_a_point_charge_in_the_film's_calculated_static_permittivity_eV": 0.2, "mean_seconds_for_one_hole_on_16_vCPUs,_with_the_last_two_starting_from_r²SCAN's_orbitals": {"the start in PBEsol": 248, "r²SCAN": 362, "LAK": 530, "HSE06": 1910}, "run_times": ["r²SCAN ground state, with core levels and field gradients, in VASP, 2 runs (153 to 154 atoms): 509 to 632 s each on 16 vCPUs (AMD EPYC).", "single points with a core hole in r²SCAN, then LAK, then HSE06, in VASP, 2 runs (154 atoms): 3,024 to 3,079 s each on 16 vCPUs (AMD EPYC).", "LAK ground state, with core levels and field gradients, in VASP (154 atoms): 539 s on 16 vCPUs (AMD EPYC).", "HSE06 ground state, with core levels and field gradients, in VASP (154 atoms): 2,152 s on 16 vCPUs (AMD EPYC)."]}